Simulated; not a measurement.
{"material": "amorphous SiO₂/largely crystalline HfO₂ with an oxide layer of 75% Ac and 25% Pb", "family": "dipole layers between amorphous silica and largely crystalline hafnia", "design": {"dopant": "Pb", "codopant": "Ac", "share": 75}, "added_cations_1e14_per_cm2": {"Ac": 5.44, "Pb": 1.81}, "method": "Learned potentials made this structure. NEP89 quenched the two films, and PET-MAD relaxed them, and then, with every mass set to 25 u, melted the middle of the stack at 5000 K, held it at 3200 K for 4.5 ps, cooled it to 1400 K in 9 ps and then to 100 K, and relaxed it. r²SCAN at 500 eV (PAW, Γ point, dipole correction) then relaxed it for up to 12 steps, towards 0.12 eV/Å. Atoms tagged 0 stayed where the potentials put them, and those tagged 2 moved as one body. The undoped stacks' and crystalline oxides' values were calculated beforehand in the DFT code, with the same PAW files. A threshold shift is the vacuum step of a blank, which is the same stack with a layer of HfO₂, less this stack's.", "check_against_measurements": "This method missed its check: for six elements, differences between mean shifts were 0.32 V off, where 0.25 was allowed and predicting no change gives 0.44. That supports a large change's direction, and not its size. The other quantities are unchecked. No measured shift was compared for Ac. No measured shift was compared for Pb.", "limits": "There is no silicon channel, gate metal or fixed charge, and the layer was put at the interface by hand. The potentials have no explicit long-range electrostatics. PET-MAD's energies favour large dipoles more than r²SCAN's do, so it probably exaggerates differences between layers. The slab's free faces can set its gap. The melt's height is fixed by an assumed volume for each oxide, which the added thickness mostly repeats.", "note": "This is one small glass. Its step scatters from glass to glass by 0.6 to 1.2 V, depending on the layer, so only the mean of many is a prediction. A state's shares are as the DFT code divides it among the atoms, and another division would give other shares.", "zero_of_the_shifts": "The blank only adds HfO₂ to HfO₂, which should shift nothing, yet its vacuum step lies 0.26 ± 0.05 V from that of the stack with no layer, for an unknown cause. So the zero of these shifts is unsure by about that much, and those from the blank were mostly more negative than the measured ones.", "threshold_shift_of_all_cells_V": {"mean": -0.815, "standard_error": 0.072, "cells": 127, "mean_from_the_stack_with_no_layer": -0.549}, "r2SCAN": {"vacuum_step_hafnia_less_silica_eV": -0.609, "slab_gap_eV": 3.19, "highest_filled_state_shares": {"Si": 0.0, "O": 0.95, "Hf": 0.04, "Ac": 0.0, "Pb": 0.0}, "lowest_empty_state_shares": {"Si": 0.04, "O": 0.4, "Hf": 0.0, "Ac": 0.0, "Pb": 0.55}, "threshold_shift_V": -1.308, "largest_force_left_eV_per_angstrom": 0.394, "dopants": {"Ac": {"effective_coordination_number": 6.05, "oxygen_bond_angstrom": 2.541, "share_of_its_oxygens_on_Si": 0.39, "share_of_its_oxygens_on_Hf": 0.68}, "Pb": {"effective_coordination_number": 4.01, "oxygen_bond_angstrom": 2.453, "share_of_its_oxygens_on_Si": 0.67, "share_of_its_oxygens_on_Hf": 0.33}}, "Si_O_Si_bridges": 42, "oxygens_on_one_Si": 12, "O_O_bonds": 0}, "structure_from_the_learned_potentials": {"cell_angstrom": [10.5, 10.5, 30.0], "elements": "Si Si O O Si O Si O O O O O Si O O O Si O O O O Si O O Si O O O O O Si O O O O O O Si O O Si O O O Si O O O O O O Si O Si O O O Si O Si Si O Si Si Si Si Si O Si O Si O O O O Hf O Hf O O Hf O O Hf Hf Hf O Hf Hf O Hf O O O O O O O O Hf Hf O O O Hf Hf O Hf O O O O O Hf O O Hf Hf O O O Hf O O O O O Hf O O O Hf Hf O O O O Hf Hf Hf O O O O Ac O Pb Ac Ac O Ac O O Ac O O O O O Pb O Ac O", "tags": "1110110010101001010011110011100110001110111001110010000001111010000001102221222211111211211112222121222122122211211222111121112111222122112121211111111111111111111", "positions_angstrom": [[2.814, 7.246, 11.59], [0.182, 5.883, 10.809], [9.693, 7.16, 10.169], [8.092, 8.083, 7.834], [0.25, 3.048, 9.148], [10.276, 5.864, 12.347], [3.524, 4.917, 7.859], [3.116, 3.634, 6.914], [3.065, 8.63, 10.702], [4.098, 6.416, 5.367], [4.244, 3.335, 11.479], [0.769, 2.7, 5.938], [0.533, 10.472, 14.011], [2.774, 8.664, 6.337], [2.64, 6.227, 7.5], [7.687, 1.435, 9.761], [5.498, 5.743, 5.999], [0.273, 4.542, 9.859], [1.29, 6.825, 5.411], [4.812, 10.078, 5.931], [5.47, 9.323, 10.063], [4.329, 4.768, 10.65], [1.604, 6.627, 10.704], [3.676, 0.659, 10.845], [6.309, 0.128, 6.125], [5.06, 5.32, 7.506], [3.308, 2.046, 18.478], [3.98, 6.087, 11.522], [3.31, 4.582, 9.413], [6.863, 2.955, 7.568], [2.055, 2.389, 6.894], [5.213, 2.085, 9.368], [5.573, 8.678, 12.667], [10.346, 6.828, 7.752], [1.585, 2.335, 8.452], [8.13, 5.674, 8.846], [0.666, 0.806, 12.54], [7.457, 0.88, 11.262], [6.021, 1.406, 11.814], [6.619, 6.899, 5.943], [10.191, 1.997, 11.99], [10.41, 2.044, 10.388], [6.958, 7.225, 10.744], [3.594, 10.123, 8.366], [2.75, 7.057, 6.106], [7.943, 4.766, 11.369], [5.788, 4.964, 10.031], [7.658, 9.739, 11.327], [6.418, 1.572, 5.366], [9.166, 7.465, 5.511], [8.619, 1.492, 12.212], [3.431, 10.082, 6.76], [10.021, 4.987, 6.001], [7.791, 7.989, 6.226], [2.642, 0.963, 6.396], [6.151, 4.342, 5.392], [6.517, 0.387, 7.71], [6.337, 8.629, 11.281], [10.195, 9.16, 13.429], [3.918, 9.788, 9.94], [4.731, 1.892, 10.902], [9.66, 3.036, 7.921], [7.23, 5.647, 10.264], [9.029, 7.041, 8.673], [10.364, 6.546, 6.141], [6.956, 3.012, 5.935], [6.589, 1.735, 8.596], [8.534, 3.008, 5.539], [9.867, 3.431, 6.346], [10.353, 3.27, 12.898], [7.538, 7.162, 15.603], [7.341, 9.453, 5.673], [5.991, 7.412, 24.628], [8.383, 9.161, 22.621], [3.183, 0.411, 24.575], [4.122, 10.456, 18.686], [5.662, 2.162, 22.817], [9.8, 0.408, 23.106], [5.99, 0.412, 24.628], [3.134, 9.162, 22.618], [2.011, 7.948, 18.12], [7.004, 2.907, 15.583], [9.271, 2.743, 18.125], [2.859, 2.254, 20.492], [9.584, 2.174, 20.097], [7.134, 9.161, 24.205], [4.592, 3.702, 20.91], [0.755, 9.19, 20.608], [4.549, 7.412, 23.101], [3.355, 9.054, 17.167], [2.996, 5.929, 20.549], [4.616, 6.976, 20.779], [8.345, 9.753, 18.237], [5.662, 5.661, 22.816], [3.133, 2.162, 22.619], [0.741, 0.408, 24.631], [3.133, 5.665, 22.619], [7.558, 1.792, 20.112], [8.431, 3.912, 24.58], [6.058, 3.076, 19.636], [1.886, 5.658, 24.206], [5.99, 3.912, 24.63], [0.411, 9.16, 22.818], [1.743, 7.357, 20.217], [7.136, 5.661, 24.206], [1.886, 2.159, 24.206], [7.82, 7.421, 19.408], [7.135, 2.16, 24.206], [0.741, 3.909, 24.634], [3.182, 3.911, 24.574], [2.313, 4.132, 19.836], [9.87, 5.904, 18.752], [8.383, 2.162, 22.622], [5.295, 2.426, 16.407], [8.521, 8.466, 15.946], [3.183, 7.412, 24.577], [9.798, 7.409, 23.106], [4.55, 3.912, 23.102], [4.425, 0.789, 20.628], [9.679, 3.987, 20.935], [5.856, 1.487, 18.135], [9.185, 7.896, 17.882], [0.411, 5.659, 22.819], [5.493, 9.119, 18.936], [7.162, 4.758, 19.741], [9.831, 7.552, 21.07], [0.41, 2.16, 22.821], [2.994, 4.02, 17.835], [3.561, 3.348, 15.978], [5.162, 4.059, 17.999], [0.742, 7.409, 24.631], [1.887, 9.158, 24.205], [9.799, 3.909, 23.107], [8.021, 6.525, 14.219], [8.432, 7.412, 24.581], [8.432, 0.41, 24.579], [3.169, 6.148, 18.312], [8.763, 5.834, 20.447], [4.55, 0.413, 23.103], [9.697, 4.52, 17.31], [5.661, 9.162, 22.815], [10.136, 0.882, 15.033], [8.383, 5.663, 22.621], [9.729, 0.153, 20.95], [5.731, 6.673, 18.433], [0.62, 7.362, 16.781], [1.177, 2.944, 14.968], [8.138, 4.186, 13.594], [7.253, 9.826, 20.39], [2.437, 7.547, 13.118], [4.248, 9.15, 14.685], [9.891, 4.56, 15.3], [1.984, 10.124, 14.552], [8.04, 0.585, 16.399], [5.356, 0.563, 15.641], [1.044, 1.674, 20.157], [1.125, 4.069, 17.154], [2.452, 9.687, 19.54], [5.989, 7.52, 15.882], [10.202, 9.335, 11.173], [8.082, 6.179, 16.867], [0.243, 6.99, 14.375], [0.21, 8.888, 18.738]]}, "structure_after_r2SCAN": {"cell_angstrom": [10.5, 10.5, 30.0], "elements": "Si Si O O Si O Si O O O O O Si O O O Si O O O O Si O O Si O O O O O Si O O O O O O Si O O Si O O O Si O O O O O O Si O Si O O O Si O Si Si O Si Si Si Si Si O Si O Si O O O O Hf O Hf O O Hf O O Hf Hf Hf O Hf Hf O Hf O O O O O O O O Hf Hf O O O Hf Hf O Hf O O O O O Hf O O Hf Hf O O O Hf O O O O O Hf O O O Hf Hf O O O O Hf Hf Hf O O O O Ac O Pb Ac Ac O Ac O O Ac O O O O O Pb O Ac O", "tags": "1110110010101001010011110011100110001110111001110010000001111010000001102221222211111211211112222121222122122211211222111121112111222122112121211111111111111111111", "positions_angstrom": [[2.908, 7.207, 11.54], [0.23, 5.876, 10.781], [9.724, 7.14, 10.157], [8.092, 8.083, 7.834], [0.259, 3.061, 9.134], [10.4, 5.761, 12.317], [3.524, 4.917, 7.859], [3.116, 3.634, 6.914], [3.147, 8.583, 10.636], [4.098, 6.416, 5.367], [4.272, 3.273, 11.472], [0.769, 2.7, 5.938], [0.85, 10.483, 13.846], [2.774, 8.664, 6.337], [2.64, 6.227, 7.5], [7.724, 1.472, 9.723], [5.498, 5.743, 5.999], [0.335, 4.561, 9.795], [1.29, 6.825, 5.411], [4.812, 10.078, 5.931], [5.548, 9.309, 9.965], [4.377, 4.69, 10.624], [1.637, 6.679, 10.672], [3.749, 0.6, 10.852], [6.309, 0.128, 6.125], [5.06, 5.32, 7.506], [3.892, 2.012, 18.259], [4.025, 6.014, 11.473], [3.333, 4.542, 9.399], [6.863, 2.955, 7.568], [2.055, 2.389, 6.894], [5.212, 2.059, 9.359], [5.717, 8.671, 12.558], [10.346, 6.828, 7.752], [1.585, 2.335, 8.452], [8.13, 5.674, 8.846], [0.88, 0.792, 12.352], [7.568, 0.855, 11.212], [6.116, 1.356, 11.77], [6.619, 6.899, 5.943], [10.304, 1.946, 11.934], [10.417, 2.037, 10.327], [6.991, 7.197, 10.645], [3.594, 10.123, 8.366], [2.75, 7.057, 6.106], [7.99, 4.741, 11.337], [5.829, 4.885, 10.002], [7.766, 9.723, 11.187], [6.418, 1.572, 5.366], [9.166, 7.465, 5.511], [8.743, 1.424, 12.175], [3.431, 10.082, 6.76], [10.021, 4.987, 6.001], [7.791, 7.989, 6.226], [2.642, 0.963, 6.396], [6.151, 4.342, 5.392], [6.517, 0.387, 7.71], [6.462, 8.634, 11.171], [10.498, 9.175, 13.272], [3.999, 9.76, 9.917], [4.797, 1.836, 10.911], [9.66, 3.036, 7.921], [7.254, 5.61, 10.253], [9.029, 7.041, 8.673], [10.364, 6.546, 6.141], [6.956, 3.012, 5.935], [6.589, 1.735, 8.596], [8.534, 3.008, 5.539], [9.867, 3.431, 6.346], [10.538, 3.205, 12.831], [7.935, 7.205, 15.535], [7.341, 9.453, 5.673], [6.558, 7.37, 24.466], [8.951, 9.118, 22.459], [3.751, 0.369, 24.413], [4.667, 10.356, 18.223], [6.229, 2.119, 22.655], [10.368, 0.365, 22.944], [6.558, 0.37, 24.466], [3.701, 9.12, 22.456], [2.453, 7.837, 18.035], [7.228, 2.65, 15.309], [9.821, 2.661, 17.986], [3.503, 2.115, 20.302], [10.174, 2.11, 19.976], [7.702, 9.118, 24.043], [5.178, 3.64, 20.763], [1.374, 9.294, 20.432], [5.116, 7.369, 22.939], [3.846, 8.73, 16.99], [3.491, 5.877, 20.418], [5.122, 6.92, 20.638], [8.944, 9.786, 18.19], [6.229, 5.618, 22.654], [3.7, 2.12, 22.457], [1.309, 0.366, 24.469], [3.7, 5.622, 22.457], [8.173, 1.823, 20.002], [8.999, 3.87, 24.418], [6.649, 3.054, 19.466], [2.454, 5.616, 24.044], [6.558, 3.87, 24.468], [0.979, 9.118, 22.656], [2.296, 7.371, 20.162], [7.703, 5.618, 24.044], [2.454, 2.117, 24.044], [8.309, 7.412, 19.321], [7.703, 2.118, 24.044], [1.308, 3.867, 24.472], [3.749, 3.869, 24.412], [2.851, 4.018, 19.755], [10.41, 5.919, 18.636], [8.95, 2.12, 22.46], [5.591, 2.41, 16.373], [8.934, 8.496, 15.865], [3.75, 7.369, 24.415], [10.366, 7.367, 22.944], [5.117, 3.87, 22.94], [5.05, 0.731, 20.387], [10.255, 3.939, 20.772], [6.581, 1.563, 17.975], [9.65, 7.923, 17.798], [0.978, 5.617, 22.657], [6.076, 9.122, 18.629], [7.767, 4.715, 19.483], [10.372, 7.503, 20.93], [0.978, 2.117, 22.659], [3.415, 4.01, 17.722], [3.954, 3.46, 15.845], [5.617, 4.037, 17.866], [1.31, 7.367, 24.469], [2.455, 9.116, 24.043], [10.366, 3.866, 22.945], [8.376, 6.564, 14.14], [8.999, 7.369, 24.419], [9.0, 0.368, 24.417], [3.609, 6.062, 18.228], [9.304, 5.841, 20.308], [5.118, 0.37, 22.941], [10.139, 4.507, 17.255], [6.228, 9.12, 22.653], [10.536, 0.938, 14.881], [8.95, 5.621, 22.459], [10.243, 0.132, 20.825], [6.206, 6.642, 18.27], [1.03, 7.343, 16.677], [1.524, 2.999, 14.793], [8.395, 4.197, 13.573], [7.711, 9.854, 20.265], [2.625, 7.507, 13.078], [4.457, 9.019, 14.622], [10.231, 4.505, 15.251], [2.31, 10.144, 14.337], [8.572, 0.726, 16.446], [5.146, 0.463, 16.077], [1.68, 1.424, 20.053], [1.546, 4.057, 17.066], [3.03, 9.621, 19.235], [6.38, 7.498, 15.789], [10.577, 9.306, 11.047], [8.515, 6.205, 16.774], [0.441, 7.001, 14.335], [0.722, 8.845, 18.665]]}, "run_times": ["melt and quench of 2 cells with the learned potential PET-MAD, 64 runs (163 atoms): 2,033 to 6,212 s each on 4 vCPUs (AMD EPYC, Intel Xeon).", "r²SCAN relaxation, 128 runs (163 atoms): 341 to 1,994 s each on 16 vCPUs (AMD EPYC, Intel Xeon).", "HSE06 single point, 4 runs (163 atoms): 802 to 1,280 s each on 16 vCPUs (AMD EPYC, Intel Xeon)."]}